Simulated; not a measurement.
{"formula": "Ni2ZnAl2", "space_group": "P4/mbm", "property": "electric field gradients and quadrupole couplings", "method": {"name": "r²SCAN", "program": "our DFT code", "known_error": "In our tests on 74 crystals, 83 quadrupole couplings of various elements lay typically 10% from the measured ones, and within 25% four times in five, though small ones can be far off."}, "notes": ["The gradients are for atoms at rest. Vzz is the tensor's principal value of largest size. A coupling is the size of eQVzz/h, for the isotope's tabulated quadrupole moment Q (Stone, IAEA, INDC(NDS)-0833, 2021).", "The gradient at Ni is less sure than the known error says. In our repeats of gradients over 0.3 × 10²¹ V/m² that passed our other checks, our DFT code's and VASP's sizes differed by over a quarter at 17 of 48 sites of Ni and 12 of 44 of Ir, against 4% of all others."], "caution": "Some of these results are doubtful; see the notes after them.", "structure": {"cell": {"a": 6.668, "c": 2.861}, "sites": [["Ni", "4g", 0.1449, 0.6449, 0], ["Zn", "2a", 0, 0, 0], ["Al", "4h", 0.3491, 0.8491, 0.5]], "relaxed_in": "r²SCAN", "starting_structure": "a calculated one from the Alexandria database"}, "values": {"sites": {"Ni": {"Vzz_1e21_V_per_m2": 1.44, "asymmetry": 0.13, "isotope": "61Ni", "quadrupole_coupling_size_MHz": 5.64, "highest_NQR_line_MHz": 2.83}, "Zn": {"Vzz_1e21_V_per_m2": 8.5, "asymmetry": 0.0, "isotope": "67Zn", "quadrupole_coupling_size_MHz": 25.1, "highest_NQR_line_MHz": 7.53}, "Al": {"Vzz_1e21_V_per_m2": 2.11, "asymmetry": 0.6, "Vzz_axis": "at right angles to c", "isotope": "27Al", "quadrupole_coupling_size_MHz": 7.49, "highest_NQR_line_MHz": 2.12}}}, "ground_state": {"method": "r²SCAN", "program": "our DFT code", "energy_above_hull_meV_per_atom": 105, "magnetic_order": "none"}, "notes_on_the_results": {"notes": ["By Löwdin's projections, Al's p orbital along the axis of Vzz holds 0.93 electrons, and the two across it 0.88 each on average. These counts move charge from anions to cations, so they compare only between sites with like neighbours, and to about 0.03 electron. In our tests an imbalance of under 0.2 electron followed the gradient poorly.", "At Ni and Zn, a coarser mesh of k-points may change the gradient by up to a quarter, or by 0.04 × 10²¹ V/m² where it is small."]}, "run_times": {"this_property": ["Our DFT code, r²SCAN single point with electric field gradients (10 atoms, 2,880 k-points): 25 s on 16 vCPUs (Intel Xeon).", "Our DFT code, r²SCAN single point with electric field gradients (10 atoms, 1,470 k-points): 17 s on 4 vCPUs (AMD EPYC).", "Our DFT code, r²SCAN single point (10 atoms, 704 k-points): 11 s on 4 vCPUs (AMD EPYC).", "Together these used 8.5 vCPU-minutes."]}}